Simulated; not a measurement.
{"formula": "MgAl2S4", "space_group": "Fd-3m", "property": "lattice thermal conductivity", "of": {"temperature_K": 300}, "method": {"name": "the phonons' Boltzmann equation with three-phonon, four-phonon and isotope scattering, and wave-like tunnelling between branches, on forces from r²SCAN", "program": "The DFT code, phono3py 4.13 and FourPhonon 1.3, with our own scripts for the force constants", "known_error": "In our test of r²SCAN near 300 K on 44 crystals that are bonded in three dimensions, it lay typically 13% above single crystals' measured values and 50% above polycrystals', and one in ten was off by a factor of 2."}, "notes": ["The conductivity is a mean over directions, for the perfect lattice as it is at 0 K, whether or not that survives to this temperature.", "The force constants were fitted to the forces in 44 randomly displaced supercells, with Born charges found by perturbation theory with r²SCAN.", "The strongest bonds set the cubic forces' share, which says little of a loosely held atom.", "The carriers' medians are weighted by the heat that each mode carries, and that of the free path needn't be the product of the other two. These medians follow whichever modes still carry the heat, so more scattering can raise them.", "Branches are counted from the lowest at each wavevector.", "The phonons' mesh has 729 wavevectors, and a listed mode's share of the heat is that of all its equivalent wavevectors together. The modes nearest Γ also stand for the longer waves that the mesh misses, so their shares, and those of the lowest frequencies, depend on the mesh.", "Tunnelling between branches is in the conductivity, and is left out of the shares of the heat and of the medians.", "The crystal is taken as perfectly ordered, and any mixing of its elements on one kind of site, as in a solid solution, would usually lower the conductivity, and greatly if their masses differ widely.", "Wavevectors q are in the reciprocal axes of the conventional cell.", "The remaining notes are on the crystal's structure and ground state.", "The gap in r²SCAN is typically 20 to 30% too narrow, by our tests."], "structure": {"origin_choice": 2, "cell": {"a": 10.183}, "sites": [["Mg", "8a", 0.125, 0.125, 0.125], ["Al", "16d", 0.5, 0.5, 0.5], ["S", "32e", 0.2619, 0.2619, 0.2619]], "relaxed_in": "r²SCAN", "starting_structure": "a calculated one from the Alexandria database"}, "values": {"conductivity_W_per_m_K": 11, "isotopically_pure_conductivity_W_per_m_K": 11, "conductivity_in_100_nm_grains_W_per_m_K": 6.2, "frequency_below_which_heat_is_carried_in_100_nm_grains_cm-1": {"50%": 98, "90%": 266}, "percent_of_heat_by_the_lowest_three_branches_in_100_nm_grains": 60, "lattice_thermal_diffusivity_mm2_per_s": 5.6, "isochoric_heat_capacity_MJ_per_m3_K": 1.89, "heat_carriers": {"median_free_path_nm": 70, "median_speed_km_per_s": 4.1, "median_lifetime_ps": 13, "percent_of_heat_capacity_that_carries_half_the_heat": 0.88}, "frequency_below_which_heat_is_carried_cm-1": {"50%": 75, "90%": 235}, "percent_of_heat_by_frequency_cm-1": {"0 to 50": 27, "50 to 100": 43, "100 to 150": 8, "150 to 200": 8, "200 to 250": 6, "250 to 300": 4, "over 300": 4}, "percent_of_heat_by_branch": {"1": 22, "2": 31, "3": 22, "4": 0, "5": 1, "6": 4, "7 to 42": 19}, "modes_that_carry_the_most_heat": [{"branch": 3, "at": "q = (1/9, 1/9, 1/9)", "equivalent_wavevectors": 8, "frequency_cm-1": 51, "speed_km_per_s": 7.9, "lifetime_ps": 44, "percent_of_heat": 8.6}, {"branch": 2, "at": "q = (1/3, 1/9, 1/9)", "equivalent_wavevectors": 24, "frequency_cm-1": 52, "speed_km_per_s": 4.1, "lifetime_ps": 35, "percent_of_heat": 3.9}, {"branch": 2, "at": "q = (2/9, 2/9, 0)", "equivalent_wavevectors": 12, "frequency_cm-1": 49, "speed_km_per_s": 4.7, "lifetime_ps": 45, "percent_of_heat": 3.6}, {"branch": 3, "at": "q = (1/3, 1/9, 1/9)", "equivalent_wavevectors": 24, "frequency_cm-1": 87, "speed_km_per_s": 7.0, "lifetime_ps": 11, "percent_of_heat": 3.6}, {"branch": 1, "at": "q = (1/3, 1/9, 1/9)", "equivalent_wavevectors": 24, "frequency_cm-1": 46, "speed_km_per_s": 4.5, "lifetime_ps": 26, "percent_of_heat": 3.6}, {"branch": 1, "at": "q = (1/9, 1/9, 1/9)", "equivalent_wavevectors": 8, "frequency_cm-1": 22, "speed_km_per_s": 3.5, "lifetime_ps": 92, "percent_of_heat": 3.5}, {"branch": 2, "at": "q = (1/9, 1/9, 1/9)", "equivalent_wavevectors": 8, "frequency_cm-1": 22, "speed_km_per_s": 3.5, "lifetime_ps": 92, "percent_of_heat": 3.5}, {"branch": 2, "at": "q = (2/9, 0, 0)", "equivalent_wavevectors": 6, "frequency_cm-1": 34, "speed_km_per_s": 4.6, "lifetime_ps": 73, "percent_of_heat": 3.4}], "heat_capacity_weighted_anharmonic_linewidth_percent_of_frequency": 1.4, "cubic_forces_at_classical_thermal_displacements_percent_of_harmonic": 16, "four_phonon_percent_of_heat_carrying_phonons_scattering": 4, "tunnelling_percent_of_conductivity": 6}, "ground_state": {"method": "r²SCAN", "program": "dft", "energy_above_hull_meV_per_atom": 19, "magnetic_order": "none"}, "notes_on_the_results": {"notes": ["The conductivity would be 5% higher without four-phonon scattering, and unchanged in the relaxation-time approximation.", "Our own correction for the longest sound waves, which phono3py's mesh samples poorly, gives 12% of the conductivity.", "The grains' walls are taken to scatter every phonon. The conductivity in grains includes 0.52 W/(m K) of tunnelling, which was calculated again with the walls' scattering added to the modes' widths.", "Tunnelling isn't calculated again for the mean values without four-phonon scattering and with one isotope of each element, but is held at 0.63 W/(m K).", "By the fitted force constants, the lowest optical mode at Γ is 141 cm⁻¹, with 51% of its kinetic energy on Al and 49% on S; and the lowest mode of the waves that double the cell, at L, is 76 cm⁻¹, moving the atoms mostly across the wavevector, with 62% of its kinetic energy on S and 31% on Al. A mode can be low because its atoms are heavy, so these shares needn't show which atom is held most loosely.", "A separate calculation of its harmonic spectrum, by frozen waves, found no imaginary mode at its own wavevectors.", "The remaining notes are on the crystal's structure and ground state.", "The crystal lies 19 meV per atom above another structure of this formula, a measured one (COD 1536643) in space group Pnma."]}, "run_times": {"this_property": ["Drawing of randomly displaced supercells: 1 s on 4 vCPUs (AMD EPYC).", "r²SCAN single point, 48 runs: from 5 s (70 atoms, 6 k-points) to 43 s (42 atoms, 32 k-points) on 16 vCPUs, summing to 7.9 min.", "r²SCAN DFPT permittivity and Born charges with their ground state (14 atoms, 4×4×4 k-mesh, further k-points of its own for the field's response): 11 s on 16 vCPUs (Intel Xeon).", "phono3py and FourPhonon, phonon Boltzmann transport with three-phonon scattering and randomly sampled four-phonon processes, after a fit of force constants to given forces (14 atoms, 729 three-phonon q-points): 3.2 min on 16 vCPUs (AMD EPYC).", "Together these used 3.0 vCPU-hours."]}}